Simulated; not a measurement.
{"formula": "HfZrIn2", "space_group": "P4/mmm", "property": "plasma frequency and Fermi velocity", "method": {"name": "r²SCAN", "program": "The DFT code and BoltzTraP2 26.3.1", "known_error": "In our tests on 28 metals, its plasma frequencies missed the measured ones by 13% in the median and were mostly too high, most of all in the magnets Fe and FeSn, at 1.7 and 2.6 times the measured."}, "notes": ["BoltzTraP2 interpolated the bands from 231 irreducible k-points. The sums over the Fermi surface are at 300 K, without spin–orbit coupling. The plasma frequency is Drude's, unscreened. All electrons are taken to have one mean free path λ, which isn't calculated. Correlations that make electrons heavier are left out."], "values": {"plasma_frequency_eV": 4.9, "rms_fermi_velocity_1e5_m_per_s": 5.96, "resistivity_times_mean_free_path_1e-16_ohm_m2": 12.6, "lowest_plasma_frequency_eV": 4.27, "highest_plasma_frequency_eV": 5.18, "resistivity_times_mean_free_path_along_best_axis_1e-16_ohm_m2": 11.3, "resistivity_times_mean_free_path_along_worst_axis_1e-16_ohm_m2": 16.2}, "structure": {"cell": {"a": 4.414, "c": 4.441}, "sites": [["Hf", "1a", 0, 0, 0], ["Zr", "1c", 0.5, 0.5, 0], ["In", "2e", 0, 0.5, 0.5]], "relaxed_in": "r²SCAN", "starting_structure": "a calculated one from the Alexandria database"}, "ground_state": {"method": "r²SCAN", "program": "dft", "energy_above_hull_meV_per_atom": 1, "magnetic_order": "none"}, "notes_on_the_results": {"notes": ["The plasma frequency is 5.18 eV in the ab plane and 4.27 along c, with a root mean square of 4.90. On their own k-mesh, these sums have 0.56 states per eV and atom at the Fermi level.", "The resistivity times λ is 11.3 × 10⁻¹⁶ Ω m² in the ab plane and 16.2 along c, with a harmonic mean of 12.6."]}, "run_times": {"this_property": ["r²SCAN single point with band energies, 3 runs (4 atoms, 490 k-points): from 5 s (bands at 100 k-points) to 17 s (bands at 231 k-points) on 4 vCPUs (AMD EPYC), summing to 30 s.", "BoltzTraP2, band interpolation and Boltzmann transport, 2 runs (4 atoms, 5 bands): 7 s (100 irreducible k-points) and 7 s (231 irreducible k-points) on 4 vCPUs (Intel Xeon).", "Together these used 2.9 vCPU-minutes."]}}